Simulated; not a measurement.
{"material": "ErSb on Si(001)", "family": "metallic compounds on silicon and germanium", "design": {"semiconductor": "Si", "face": "(001)", "contact": "ErSb"}, "name": "ErSb on Si(001)", "semiconductor": "Si", "semiconductor_face": "(001)", "contact": "ErSb", "contact_structure": "rock salt", "contact_space_group": "Fm-3m", "spin": "none, so any magnetic order is left out", "terminating_element": null, "segregated_element": null, "method": "Periodic cells of alternating semiconductor and contact, each with two interfaces and its own orientation of the contact, which takes the strain. The learned potential PET-MAD chose each cell's endings and arrangement. Our DFT code then relaxed all but the semiconductor's middle in r²SCAN (PAW, 480 eV). A barrier joins r²SCAN's Fermi level to the bulk's HSE06 band edges through the electrostatic potential in that middle, with spin–orbit coupling in the valence edge. It and the interface energy are means of the cell's two interfaces. The interface energy is against the bulk semiconductor and the strained contact, whose strain energy is the learned potential's, at the chemical potentials given, which are in the middle of any range that is left free, and against the pure element for any added atoms. That with no reservoir has each cell at the potentials that favour it least, of those that the two crystals allow. A relaxation has settled once its forces are under 0.12 eV/Å and the next step promises under 0.03 eV, or once they are under 0.35 eV/Å and two steps have gained under 0.03 eV.", "check_against_measurements": {"summary": "This method failed its comparison with measurements on such contacts. Against published barriers of 12 compound contacts on Si and Ge, half of them sputtered nitrides and most with one reading, it was 0.30 eV off (root mean square). The difference between two contacts was 0.36 eV off, which is worse than the 0.26 eV of predicting none, and had the right sign in only 7 of 18 pairs that differ by 0.2 eV or more. Three of the nitrides, including the worst miss, had an amorphous layer at the interface, which the calculation lacks, but it fails without them too. SiGe and interface energies are unchecked. So these values are this method's, and aren't known to be a real contact's.", "properties": {}}, "known_limit": "Where our DFT code holds a lanthanide's 4f shell in the core, it uses pslibrary's PAW files with an added f projector. That projector was set by agreement with VASP, so a repeat in VASP isn't wholly independent.", "notes": ["the 4f electrons of Er are held in the core, as for a trivalent atom", "every interface is clean and at 0 K; the search lets the outer 3 to 4 Å of each crystal mix, which for a reactive metal can take up most or all of the contact, as that may be only 11 Å thick", "the search is short and can miss the lowest arrangement, and the barriers have no image lowering or band bending", "the k-mesh is shifted to leave out the zone's centre, so states at a band's very edge aren't sampled; a negative barrier means that the Fermi level lies in the band, and its size is rough", "VASP supplied the band edges' small steps from the k-mesh to the true extrema, and the spin–orbit shift", "the learned potential was given Y in place of Er"], "electron_barrier_eV": 0.45, "hole_barrier_eV": 0.67, "hse06_band_gap_eV": 1.12, "interface_energy_J_per_m2": 1.03, "interface_energy_with_no_reservoir_J_per_m2": 1.55, "values_are": "means over the cells", "cells_without_a_result": 0, "barrier_standard_error_eV": 0.28, "barrier_standard_error_is": "from these cells' scatter", "chemical_potentials_against_the_elements_eV": {"Si": 0.0, "Er": -1.34, "Sb": -1.34}, "cells": [{"contact_face": "(111)", "contact_strains_percent": [6.4, 2.4], "area_angstrom2": 88.8, "formula": "Er25Sb20Si96", "electron_barrier_eV": 0.73, "hole_barrier_eV": 0.39, "interface_energy_J_per_m2": 0.91, "k_mesh": [4, 2, 1], "largest_force_eV_per_angstrom": 0.05, "relaxation_settled": true, "thickest_mixed_layer_angstrom": 0.0, "contact_atoms": 45, "contact_atoms_over_3.6_angstrom_from_the_semiconductors": 35, "structure_from_the_learned_potential": {"lattice_angstrom": [[-7.693, 0.0, 0.0], [-3.846, -11.539, 0.0], [-1.517, 0.372, 37.903]], "species": ["Sb", "Sb", "Sb", "Sb", "Sb", "Er", "Er", "Er", "Er", "Er", "Si", "Si", "Si", "Si", "Si", "Si", "Si", "Si", "Si", "Si", "Si", "Si", "Si", "Si", "Si", "Si", "Si", "Si", "Si", "Si", "Si", "Si", "Si", "Si", "Si", "Si", "Si", "Si", "Si", "Si", "Si", "Si", "Si", "Si", "Si", "Si", "Si", "Si", "Si", "Si", "Si", "Si", "Si", "Si", "Si", "Si", "Si", "Si", "Si", "Si", "Si", "Si", "Si", "Si", "Si", "Si", "Si", "Si", "Si", "Si", "Si", "Si", "Si", "Si", "Si", "Si", "Si", "Si", "Si", "Si", "Si", "Si", "Si", "Si", "Si", "Si", "Si", "Si", "Si", "Si", "Si", "Si", "Si", "Si", "Si", "Si", "Si", "Si", "Si", "Si", "Si", "Si", "Si", "Si", "Si", "Si", "Er", "Er", "Er", "Er", "Er", "Sb", "Sb", "Sb", "Sb", "Sb", "Er", "Er", "Er", "Er", "Er", "Sb", "Sb", "Sb", "Sb", "Sb", "Er", "Er", "Er", "Er", "Er", "Sb", "Sb", "Sb", "Sb", "Sb", "Er", "Er", "Er", "Er", "Er"], "cartesian_positions_angstrom": [[-8.776, -7.685, -13.804], [-1.095, -2.973, -13.754], [-4.942, -0.859, -13.756], [-4.947, -9.972, -13.686], [-4.946, -5.4, -13.689], [-9.849, -10.055, -12.153], [-2.156, -5.317, -12.153], [-6.249, -3.094, -11.916], [-2.409, -0.74, -11.914], [-6.367, -7.684, -11.922], [-7.605, -5.466, -10.382], [-7.603, -9.906, -10.381], [-3.837, -2.684, -10.151], [-7.684, -1.157, -10.151], [-3.886, -10.231, -9.994], [-3.891, -5.149, -9.998], [-9.502, -9.708, -8.913], [-9.505, -5.669, -8.917], [-5.761, -1.947, -8.867], [-1.916, -1.894, -8.867], [-5.85, -5.709, -8.836], [-5.847, -9.672, -8.835], [-9.594, -7.688, -7.615], [-5.758, -7.69, -7.523], [-5.708, -0.026, -7.478], [-1.863, -3.814, -7.479], [-1.991, -0.018, -7.43], [-5.839, -3.823, -7.43], [-7.7, -7.693, -6.165], [-7.706, -3.839, -6.064], [-3.812, -7.693, -6.174], [-3.841, -3.832, -6.15], [-3.858, -0.006, -6.064], [0.006, -0.014, -6.15], [-7.693, -5.77, -4.76], [-7.693, -1.923, -4.76], [-3.846, -5.77, -4.76], [-3.846, -1.923, -4.76], [-7.693, -9.616, -4.76], [-3.846, -9.616, -4.76], [-5.77, -9.616, -3.4], [-5.77, -5.77, -3.4], [-9.616, -9.616, -3.4], [-1.923, -5.77, -3.4], [-1.923, -1.923, -3.4], [-5.77, -1.923, -3.4], [-5.77, -7.693, -2.04], [-5.77, -3.846, -2.04], [-9.616, -7.693, -2.04], [-1.923, -3.846, -2.04], [-1.923, 0.0, -2.04], [-5.77, 0.0, -2.04], [0.0, 0.0, -0.68], [-3.846, -7.693, -0.68], [-3.846, 0.0, -0.68], [-7.693, -7.693, -0.68], [-7.693, -3.846, -0.68], [-3.846, -3.846, -0.68], [-3.846, -9.616, 0.68], [-3.846, -5.77, 0.68], [-7.693, -9.616, 0.68], [-7.693, -5.77, 0.68], [-7.693, -1.923, 0.68], [-3.846, -1.923, 0.68], [-5.77, -1.923, 2.04], [-9.616, -9.616, 2.04], [-1.923, -1.923, 2.04], [-5.77, -9.616, 2.04], [-5.77, -5.77, 2.04], [-1.923, -5.77, 2.04], [-5.77, 0.0, 3.4], [-9.616, -7.693, 3.4], [-1.923, 0.0, 3.4], [-5.77, -7.693, 3.4], [-5.77, -3.846, 3.4], [-1.923, -3.846, 3.4], [-3.846, -3.846, 4.76], [-3.846, 0.0, 4.76], [-7.693, -3.846, 4.76], [0.0, 0.0, 4.76], [-3.846, -7.693, 4.76], [-7.693, -7.693, 4.76], [-3.834, -1.931, 6.062], [-7.688, -9.617, 6.166], [-7.698, -1.939, 6.15], [-3.876, -9.617, 6.173], [-3.853, -5.756, 6.15], [-7.682, -5.763, 6.062], [-5.7, -1.952, 7.429], [-9.547, -5.75, 7.429], [-1.984, -1.953, 7.476], [-5.833, -5.748, 7.476], [-9.627, -9.618, 7.526], [-5.787, -9.62, 7.611], [-5.69, -0.065, 8.831], [-9.535, -7.634, 8.835], [-5.78, -3.829, 8.863], [-1.932, -3.874, 8.865], [-2.032, -0.099, 8.914], [-5.878, -7.603, 8.915], [-3.801, -7.072, 9.993], [-7.647, -0.624, 9.996], [-7.703, -3.088, 10.147], [-3.857, -4.61, 10.147], [-3.935, -0.303, 10.377], [-7.78, -7.405, 10.38], [-9.01, -9.625, 11.93], [-9.137, -5.038, 11.906], [-5.295, -2.668, 11.912], [-5.535, -7.254, 12.151], [-1.689, -0.456, 12.151], [-2.752, -7.337, 13.689], [-6.598, -0.368, 13.691], [-2.756, -2.796, 13.753], [-6.603, -4.912, 13.754], [-6.607, -9.623, 13.805], [-3.997, -5.068, 15.473], [-7.845, -2.641, 15.475], [-4.05, -0.435, 15.503], [-3.951, -9.625, 15.444], [-7.897, -7.274, 15.501], [-5.271, -2.719, 17.218], [-1.434, -0.376, 17.215], [-9.099, -9.622, 17.214], [-5.282, -7.331, 17.214], [-9.112, -4.986, 17.213], [-2.691, -7.315, 18.946], [-6.518, -5.015, 18.951], [-2.68, -2.701, 18.95], [-6.534, -0.385, 18.948], [-6.514, -9.625, 18.954], [-3.932, -5.023, 20.69], [-7.789, -2.677, 20.688], [-3.948, -0.412, 20.691], [-3.93, -9.605, 20.692], [-7.805, -7.314, 20.692], [-9.0, -9.663, 22.398], [-5.254, -7.316, 22.459], [-9.0, -4.968, 22.397], [-5.208, -2.76, 22.423], [-1.365, -0.331, 22.426]]}, "structure_relaxed_in_r2scan": {"lattice_angstrom": [[-7.693, 0.0, 0.0], [-3.846, -11.539, 0.0], [-1.535, 0.373, 37.707]], "species": ["Sb", "Sb", "Sb", "Sb", "Sb", "Er", "Er", "Er", "Er", "Er", "Si", "Si", "Si", "Si", "Si", "Si", "Si", "Si", "Si", "Si", "Si", "Si", "Si", "Si", "Si", "Si", "Si", "Si", "Si", "Si", "Si", "Si", "Si", "Si", "Si", "Si", "Si", "Si", "Si", "Si", "Si", "Si", "Si", "Si", "Si", "Si", "Si", "Si", "Si", "Si", "Si", "Si", "Si", "Si", "Si", "Si", "Si", "Si", "Si", "Si", "Si", "Si", "Si", "Si", "Si", "Si", "Si", "Si", "Si", "Si", "Si", "Si", "Si", "Si", "Si", "Si", "Si", "Si", "Si", "Si", "Si", "Si", "Si", "Si", "Si", "Si", "Si", "Si", "Si", "Si", "Si", "Si", "Si", "Si", "Si", "Si", "Si", "Si", "Si", "Si", "Si", "Si", "Si", "Si", "Si", "Si", "Er", "Er", "Er", "Er", "Er", "Sb", "Sb", "Sb", "Sb", "Sb", "Er", "Er", "Er", "Er", "Er", "Sb", "Sb", "Sb", "Sb", "Sb", "Er", "Er", "Er", "Er", "Er", "Sb", "Sb", "Sb", "Sb", "Sb", "Er", "Er", "Er", "Er", "Er"], "cartesian_positions_angstrom": [[-8.789, -7.687, -13.707], [-1.094, -2.998, -13.71], [-4.942, -0.839, -13.708], [-4.946, -9.968, -13.623], [-4.949, -5.409, -13.626], [-9.841, -10.07, -12.116], [-2.149, -5.306, -12.116], [-6.26, -3.078, -11.898], [-2.417, -0.764, -11.896], [-6.382, -7.687, -11.852], [-7.596, -5.421, -10.368], [-7.595, -9.956, -10.368], [-3.84, -2.663, -10.155], [-7.688, -1.182, -10.156], [-3.898, -10.249, -9.998], [-3.901, -5.134, -10.0], [-9.509, -9.703, -8.919], [-9.511, -5.677, -8.92], [-5.774, -1.958, -8.865], [-1.927, -1.886, -8.864], [-5.842, -5.708, -8.826], [-5.84, -9.672, -8.827], [-9.594, -7.691, -7.622], [-5.758, -7.691, -7.527], [-5.711, -0.029, -7.492], [-1.864, -3.814, -7.49], [-1.988, -0.023, -7.429], [-5.835, -3.82, -7.428], [-7.7, -7.692, -6.168], [-7.709, -3.839, -6.065], [-3.813, -7.693, -6.175], [-3.837, -3.832, -6.149], [-3.863, -0.007, -6.066], [0.01, -0.014, -6.15], [-7.693, -5.77, -4.76], [-7.693, -1.923, -4.76], [-3.846, -5.77, -4.76], [-3.846, -1.923, -4.76], [-7.693, -9.616, -4.76], [-3.846, -9.616, -4.76], [-5.77, -9.616, -3.4], [-5.77, -5.77, -3.4], [-9.616, -9.616, -3.4], [-1.923, -5.77, -3.4], [-1.923, -1.923, -3.4], [-5.77, -1.923, -3.4], [-5.77, -7.693, -2.04], [-5.77, -3.846, -2.04], [-9.616, -7.693, -2.04], [-1.923, -3.846, -2.04], [-1.923, 0.0, -2.04], [-5.77, 0.0, -2.04], [0.0, 0.0, -0.68], [-3.846, -7.693, -0.68], [-3.846, 0.0, -0.68], [-7.693, -7.693, -0.68], [-7.693, -3.846, -0.68], [-3.846, -3.846, -0.68], [-3.846, -9.616, 0.68], [-3.846, -5.77, 0.68], [-7.693, -9.616, 0.68], [-7.693, -5.77, 0.68], [-7.693, -1.923, 0.68], [-3.846, -1.923, 0.68], [-5.77, -1.923, 2.04], [-9.616, -9.616, 2.04], [-1.923, -1.923, 2.04], [-5.77, -9.616, 2.04], [-5.77, -5.77, 2.04], [-1.923, -5.77, 2.04], [-5.77, 0.0, 3.4], [-9.616, -7.693, 3.4], [-1.923, 0.0, 3.4], [-5.77, -7.693, 3.4], [-5.77, -3.846, 3.4], [-1.923, -3.846, 3.4], [-3.846, -3.846, 4.76], [-3.846, 0.0, 4.76], [-7.693, -3.846, 4.76], [0.0, 0.0, 4.76], [-3.846, -7.693, 4.76], [-7.693, -7.693, 4.76], [-3.829, -1.931, 6.069], [-7.684, -9.617, 6.173], [-7.7, -1.937, 6.154], [-3.877, -9.617, 6.18], [-3.854, -5.756, 6.154], [-7.675, -5.762, 6.07], [-5.702, -1.95, 7.437], [-9.549, -5.748, 7.438], [-1.981, -1.956, 7.498], [-5.827, -5.742, 7.5], [-9.624, -9.619, 7.538], [-5.789, -9.619, 7.632], [-5.694, -0.064, 8.841], [-9.541, -7.636, 8.842], [-5.761, -3.812, 8.876], [-1.915, -3.885, 8.875], [-2.025, -0.096, 8.934], [-5.873, -7.605, 8.934], [-3.792, -7.057, 10.017], [-7.636, -0.64, 10.019], [-7.694, -3.112, 10.171], [-3.846, -4.584, 10.173], [-3.938, -0.346, 10.389], [-7.786, -7.36, 10.391], [-8.988, -9.625, 11.901], [-9.117, -5.009, 11.928], [-5.275, -2.691, 11.93], [-5.534, -7.239, 12.146], [-1.688, -0.467, 12.146], [-2.737, -7.342, 13.674], [-6.58, -0.364, 13.678], [-2.743, -2.773, 13.754], [-6.588, -4.934, 13.753], [-6.578, -9.624, 13.755], [-3.992, -5.05, 15.443], [-7.843, -2.661, 15.441], [-4.039, -0.424, 15.472], [-3.965, -9.622, 15.415], [-7.886, -7.284, 15.473], [-5.266, -2.715, 17.174], [-1.429, -0.378, 17.167], [-9.1, -9.624, 17.163], [-5.278, -7.327, 17.17], [-9.105, -4.994, 17.171], [-2.693, -7.312, 18.892], [-6.522, -5.014, 18.897], [-2.684, -2.7, 18.892], [-6.537, -0.386, 18.888], [-6.519, -9.627, 18.893], [-3.939, -5.022, 20.614], [-7.795, -2.684, 20.607], [-3.956, -0.405, 20.611], [-3.936, -9.611, 20.612], [-7.805, -7.315, 20.62], [-9.021, -9.654, 22.299], [-5.246, -7.316, 22.361], [-9.022, -4.976, 22.299], [-5.219, -2.74, 22.33], [-1.376, -0.349, 22.329]]}}, {"contact_face": "(100)", "contact_strains_percent": [-0.9, -0.9], "area_angstrom2": 74.0, "formula": "Er23Sb20Si79", "electron_barrier_eV": 0.17, "hole_barrier_eV": 0.95, "interface_energy_J_per_m2": 1.16, "rough_electron_barriers_at_the_semiconductors_upper_and_lower_faces_from_the_field_in_its_middle_eV": [0.12, 0.22], "k_mesh": [4, 4, 1], "largest_force_eV_per_angstrom": 0.104, "relaxation_settled": true, "thickest_mixed_layer_angstrom": 0.5, "contact_atoms": 43, "contact_atoms_over_3.6_angstrom_from_the_semiconductors": 28, "structure_from_the_learned_potential": {"lattice_angstrom": [[3.846, 7.693, 0.0], [-7.693, 3.846, 0.0], [-4.974, -0.78, 38.166]], "species": ["Sb", "Er", "Er", "Sb", "Er", "Sb", "Er", "Sb", "Si", "Si", "Si", "Si", "Er", "Si", "Si", "Si", "Si", "Si", "Si", "Si", "Si", "Si", "Si", "Si", "Si", "Si", "Si", "Si", "Si", "Si", "Si", "Si", "Si", "Si", "Si", "Si", "Si", "Si", "Si", "Si", "Si", "Si", "Si", "Si", "Si", "Si", "Si", "Si", "Si", "Si", "Si", "Si", "Si", "Si", "Si", "Si", "Si", "Si", "Si", "Si", "Si", "Si", "Si", "Si", "Si", "Si", "Si", "Si", "Si", "Si", "Si", "Si", "Si", "Si", "Si", "Si", "Si", "Si", "Si", "Si", "Si", "Si", "Si", "Er", "Er", "Si", "Si", "Si", "Si", "Si", "Sb", "Er", "Er", "Er", "Er", "Sb", "Sb", "Sb", "Er", "Er", "Er", "Er", "Sb", "Sb", "Sb", "Sb", "Er", "Er", "Er", "Er", "Sb", "Sb", "Sb", "Sb", "Er", "Er", "Er", "Er", "Sb", "Sb", "Sb", "Sb"], "cartesian_positions_angstrom": [[-0.72, 8.004, -12.814], [-3.632, 7.066, -12.833], [0.199, 5.1, -12.852], [-2.672, 4.206, -12.633], [-1.71, 1.397, -12.647], [-6.506, 6.042, -12.539], [-5.492, 3.151, -12.678], [-4.589, 9.984, -12.346], [0.181, 2.69, -10.07], [-3.795, 6.431, -10.094], [-3.924, 8.888, -9.975], [-0.032, 5.042, -9.979], [-0.065, 7.773, -9.892], [-1.906, 1.962, -9.174], [-1.927, 9.667, -8.994], [-5.666, 5.909, -8.781], [1.89, 5.65, -8.719], [-1.983, 5.76, -8.746], [2.0, 7.757, -7.59], [-5.79, 3.864, -7.576], [-1.998, 3.75, -7.537], [-1.881, 7.77, -7.458], [-5.784, 7.683, -7.281], [0.071, 7.72, -6.146], [-3.896, 3.822, -6.146], [-3.802, 7.698, -6.072], [-7.668, 3.855, -6.154], [-0.087, 3.835, -6.097], [0.0, 9.616, -4.76], [-3.846, 5.77, -4.76], [-3.846, 9.616, -4.76], [0.0, 1.923, -4.76], [0.0, 5.77, -4.76], [1.923, 5.77, -3.4], [-1.923, 1.923, -3.4], [-1.923, 5.77, -3.4], [-1.923, 9.616, -3.4], [-5.77, 5.77, -3.4], [1.923, 7.693, -2.04], [-1.923, 3.846, -2.04], [-1.923, 7.693, -2.04], [-5.77, 3.846, -2.04], [-5.77, 7.693, -2.04], [-3.846, 7.693, -0.68], [-7.693, 3.846, -0.68], [0.0, 3.846, -0.68], [0.0, 7.693, -0.68], [-3.846, 3.846, -0.68], [-3.846, 9.616, 0.68], [0.0, 1.923, 0.68], [0.0, 5.77, 0.68], [0.0, 9.616, 0.68], [-3.846, 5.77, 0.68], [-1.923, 5.77, 2.04], [-1.923, 9.616, 2.04], [-5.77, 5.77, 2.04], [1.923, 5.77, 2.04], [-1.923, 1.923, 2.04], [-1.923, 7.693, 3.4], [-5.77, 3.846, 3.4], [-5.77, 7.693, 3.4], [1.923, 7.693, 3.4], [-1.923, 3.846, 3.4], [0.0, 3.846, 4.76], [0.0, 7.693, 4.76], [-3.846, 3.846, 4.76], [-3.846, 7.693, 4.76], [-3.846, 11.539, 4.76], [0.029, 5.762, 6.116], [0.002, 9.626, 6.145], [-3.88, 5.771, 6.075], [-3.8, 9.608, 6.139], [-0.052, 1.928, 6.124], [-1.948, 5.74, 7.363], [-5.806, 5.774, 7.414], [1.973, 5.711, 7.486], [-1.962, 1.967, 7.554], [-1.884, 9.605, 7.569], [1.899, 7.669, 8.873], [-1.93, 3.977, 8.909], [-5.802, 7.59, 8.898], [-1.925, 7.484, 8.904], [-5.794, 4.022, 8.964], [-3.816, 9.569, 9.779], [-0.046, 9.496, 10.144], [0.059, 6.709, 10.125], [-3.849, 4.593, 10.288], [0.015, 4.261, 10.247], [-0.139, 0.882, 10.247], [-3.87, 6.947, 10.368], [-3.866, 11.035, 12.565], [-0.808, 2.567, 12.734], [0.875, 6.197, 12.902], [-2.848, 8.162, 13.099], [-4.756, 4.313, 13.117], [-1.954, 5.344, 13.071], [0.114, 9.163, 13.121], [-5.678, 7.187, 13.077], [-5.732, 7.228, 16.129], [-1.873, 5.307, 16.153], [-3.818, 11.082, 16.177], [0.049, 9.149, 16.184], [-0.917, 2.41, 16.003], [-4.782, 4.332, 16.17], [1.014, 6.276, 16.086], [-2.847, 8.216, 16.17], [-4.763, 4.34, 19.228], [-0.914, 2.42, 19.155], [-2.838, 8.189, 19.277], [1.004, 6.263, 19.238], [-3.808, 11.074, 19.27], [0.047, 9.148, 19.287], [-5.726, 7.231, 19.235], [-1.878, 5.305, 19.274], [0.022, 9.147, 22.361], [-3.798, 11.056, 22.399], [-1.86, 5.28, 22.377], [-5.731, 7.225, 22.293], [-2.839, 8.152, 22.422], [0.994, 6.273, 22.416], [-4.75, 4.347, 22.298], [-0.936, 2.403, 22.278]]}, "structure_relaxed_in_r2scan": {"lattice_angstrom": [[3.846, 7.693, 0.0], [-7.693, 3.846, 0.0], [-4.955, -0.742, 38.046]], "species": ["Sb", "Er", "Er", "Sb", "Er", "Sb", "Er", "Sb", "Si", "Si", "Si", "Si", "Er", "Si", "Si", "Si", "Si", "Si", "Si", "Si", "Si", "Si", "Si", "Si", "Si", "Si", "Si", "Si", "Si", "Si", "Si", "Si", "Si", "Si", "Si", "Si", "Si", "Si", "Si", "Si", "Si", "Si", "Si", "Si", "Si", "Si", "Si", "Si", "Si", "Si", "Si", "Si", "Si", "Si", "Si", "Si", "Si", "Si", "Si", "Si", "Si", "Si", "Si", "Si", "Si", "Si", "Si", "Si", "Si", "Si", "Si", "Si", "Si", "Si", "Si", "Si", "Si", "Si", "Si", "Si", "Si", "Si", "Si", "Er", "Er", "Si", "Si", "Si", "Si", "Si", "Sb", "Er", "Er", "Er", "Er", "Sb", "Sb", "Sb", "Er", "Er", "Er", "Er", "Sb", "Sb", "Sb", "Sb", "Er", "Er", "Er", "Er", "Sb", "Sb", "Sb", "Sb", "Er", "Er", "Er", "Er", "Sb", "Sb", "Sb", "Sb"], "cartesian_positions_angstrom": [[-0.736, 7.992, -12.732], [-3.633, 7.043, -12.807], [0.157, 5.082, -12.839], [-2.7, 4.166, -12.628], [-1.728, 1.378, -12.671], [-6.516, 6.033, -12.522], [-5.515, 3.135, -12.707], [-4.612, 9.961, -12.364], [0.184, 2.667, -10.057], [-3.807, 6.458, -10.076], [-3.936, 8.908, -9.956], [-0.018, 5.031, -9.992], [-0.05, 7.776, -9.852], [-1.902, 1.961, -9.15], [-1.922, 9.67, -9.003], [-5.661, 5.905, -8.764], [1.881, 5.655, -8.704], [-1.973, 5.774, -8.768], [2.003, 7.765, -7.573], [-5.782, 3.85, -7.57], [-1.998, 3.767, -7.545], [-1.892, 7.776, -7.464], [-5.789, 7.683, -7.272], [0.059, 7.721, -6.147], [-3.887, 3.826, -6.147], [-3.802, 7.694, -6.072], [-7.662, 3.853, -6.15], [-0.096, 3.836, -6.096], [0.0, 9.616, -4.76], [-3.846, 5.77, -4.76], [-3.846, 9.616, -4.76], [0.0, 1.923, -4.76], [0.0, 5.77, -4.76], [1.923, 5.77, -3.4], [-1.923, 1.923, -3.4], [-1.923, 5.77, -3.4], [-1.923, 9.616, -3.4], [-5.77, 5.77, -3.4], [1.923, 7.693, -2.04], [-1.923, 3.846, -2.04], [-1.923, 7.693, -2.04], [-5.77, 3.846, -2.04], [-5.77, 7.693, -2.04], [-3.846, 7.693, -0.68], [-7.693, 3.846, -0.68], [0.0, 3.846, -0.68], [0.0, 7.693, -0.68], [-3.846, 3.846, -0.68], [-3.846, 9.616, 0.68], [0.0, 1.923, 0.68], [0.0, 5.77, 0.68], [0.0, 9.616, 0.68], [-3.846, 5.77, 0.68], [-1.923, 5.77, 2.04], [-1.923, 9.616, 2.04], [-5.77, 5.77, 2.04], [1.923, 5.77, 2.04], [-1.923, 1.923, 2.04], [-1.923, 7.693, 3.4], [-5.77, 3.846, 3.4], [-5.77, 7.693, 3.4], [1.923, 7.693, 3.4], [-1.923, 3.846, 3.4], [0.0, 3.846, 4.76], [0.0, 7.693, 4.76], [-3.846, 3.846, 4.76], [-3.846, 7.693, 4.76], [-3.846, 11.539, 4.76], [0.029, 5.764, 6.123], [0.008, 9.623, 6.137], [-3.88, 5.769, 6.095], [-3.816, 9.605, 6.13], [-0.044, 1.93, 6.139], [-1.94, 5.765, 7.394], [-5.806, 5.758, 7.465], [1.965, 5.714, 7.512], [-1.959, 1.96, 7.565], [-1.889, 9.61, 7.526], [1.896, 7.667, 8.906], [-1.934, 3.976, 8.914], [-5.803, 7.606, 8.922], [-1.922, 7.548, 8.908], [-5.795, 3.952, 8.977], [-3.774, 9.566, 9.824], [-0.083, 9.502, 10.176], [0.029, 6.716, 10.136], [-3.853, 4.592, 10.276], [0.001, 4.278, 10.265], [-0.147, 0.84, 10.285], [-3.847, 6.945, 10.363], [-3.852, 11.006, 12.614], [-0.802, 2.544, 12.749], [0.864, 6.223, 12.927], [-2.84, 8.127, 13.074], [-4.737, 4.322, 13.11], [-1.937, 5.321, 13.049], [0.106, 9.175, 13.098], [-5.685, 7.184, 13.058], [-5.735, 7.233, 16.108], [-1.873, 5.306, 16.132], [-3.816, 11.092, 16.155], [0.052, 9.153, 16.142], [-0.916, 2.418, 16.003], [-4.779, 4.337, 16.134], [1.015, 6.273, 16.062], [-2.844, 8.22, 16.121], [-4.764, 4.347, 19.173], [-0.923, 2.421, 19.126], [-2.847, 8.193, 19.213], [1.004, 6.268, 19.179], [-3.808, 11.076, 19.21], [0.042, 9.15, 19.226], [-5.73, 7.233, 19.197], [-1.876, 5.31, 19.211], [0.018, 9.158, 22.259], [-3.798, 11.073, 22.294], [-1.861, 5.293, 22.27], [-5.727, 7.233, 22.231], [-2.836, 8.163, 22.335], [0.998, 6.282, 22.324], [-4.746, 4.354, 22.234], [-0.938, 2.413, 22.233]]}}], "notes_on_the_results": {"notes": ["the search could add or remove atoms at the chemical potentials given, as if from a reservoir, and the interface energy includes what that gained; had the two crystals been their only source, with pure elements left over, the same cells would give 1.55 J/m², or less if those elements reacted in turn"]}, "run_times": ["structure search with the learned potential PET-MAD, 2 runs (122 to 141 atoms): 373 to 461 s each on 16 vCPUs (Intel Xeon).", "r²SCAN relaxation in our DFT code, 2 runs (122 to 141 atoms): 125 to 146 s each on 16 vCPUs (AMD EPYC).", "r²SCAN single point in our DFT code (141 atoms): 424 s on 16 vCPUs (AMD EPYC).", "r²SCAN single point in our DFT code (122 atoms): 116 s on 16 vCPUs (AMD EPYC)."]}